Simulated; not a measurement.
{"formula": "Cu2IrO5", "space_group": "C2/c", "property": "magnetic moments under pressure", "method": {"name": "r²SCAN, from cells of slightly less and more volume with the shape and atoms relaxed, at 0 K", "program": "dft", "known_error": "In our tests of r²SCAN on three strongly magnetic metals, the net moment's fall with pressure was within 12% of the measured one in two of them, but three times too small in YFe₂, and in 29 crystals whose d ln m/d ln V was 1 or more, another meta-GGA found no magnetic order in half, and typically differed by a factor of two in the rest."}, "notes": ["The values leave out spin–orbit coupling.", "The remaining notes are on the crystal's structure and ground state.", "r²SCAN binds monovalent Cu in oxides too weakly against divalent Cu and the metal, by about 0.1 eV for each Cu atom in our test against measurement. So it makes Cu₂O unstable against CuO and Cu, though the real one is stable.", "Without a U, r²SCAN can turn an insulating oxide or halide with moments into a metal.", "r²SCAN can give a metal moments that are too large, or that the real one lacks, and can choose the wrong order."], "caution": "The crystal's structure or ground state is in some doubt; see the notes after the results.", "values": {"log_moment_slope_with_log_volume": -0.94, "hydrostatic_bulk_modulus_GPa": 149}, "structure": {"cell": {"a": 9.669, "b": 5.281, "c": 6.977, "beta": 111.84}, "sites": [["Cu", "8f", 0.1281, 0.4767, 0.2183], ["Ir", "4a", 0, 0, 0], ["O", "4e", 0, 0.8306, 0.25], ["O", "8f", 0.0781, 0.3366, 0.4507], ["O", "8f", 0.1899, 0.1389, 0.1454]], "relaxed_in": "r²SCAN", "starting_structure": "a calculated one from the Alexandria database"}, "ground_state": {"method": "r²SCAN", "program": "dft", "energy_above_hull_meV_per_atom": 70, "magnetic_order": "antiferromagnetic"}, "notes_on_the_results": {"notes": ["With 2% less and more volume (steps of 0.02 in ln V), and the shape and atoms relaxed, in the same magnetic order, the pressure changes by +3.20 and −2.78 GPa, which is a bulk modulus of 149 GPa. Each 1% of volume changes a by 0.45%, b by 0.43% and c by 0.28%, and the angles too.", "The integral of the spin density's size, which is 0.30 μB per atom, changes by +1.75% when squeezed and by −2.00% when stretched, so d ln m/d ln V is −0.94.", "The remaining notes are on the crystal's structure and ground state.", "In its magnetic order, a distortion strains the crystal by up to 1.0% and shifts atoms by up to 0.05 Å, which is averaged out in the structure that is given."]}, "run_times": {"this_property": ["r²SCAN relaxation in a fixed cell, 11 runs (32 atoms, 315 k-points, spin-polarised): from 2.0 min (2 steps) to 4.9 min (6 steps) on 16 vCPUs (AMD EPYC), summing to 37 min."]}}